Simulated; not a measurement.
{"formula": "Ag3P11", "space_group": "Cm", "property": "band gap's change with temperature", "method": {"name": "the non-adiabatic theory of Allen, Heine and Cardona, with r²SCAN's electrons and harmonic phonons from displaced atoms in a supercell, and a learned potential's thermal expansion", "program": "VASP 6.6.1, with our DFT code for the Born charges, the electronic permittivity and the expansion's effect on the gap; UPET 0.3.1 for the learned potentials; phonopy 4.13.0 to test the phonons; and our own scripts for the force constants, the longest polar waves, Fröhlich's estimate and the expansion", "known_error": "In our tests on tetrahedral group IV, III–V and II–VI semiconductors, 12 slopes near 300 K were typically 12% off measurement, mostly too gentle, and 15 zero-point shifts 40% off (most against the values in Miglio et al., arXiv:2011.12765), mostly too large in size, but other crystals may err far more: in LiH the method missed nearly all of the gap's measured fall from 0 to 300 K."}, "notes": ["Each shift, and each change of the cell, is from the static crystal, whose atoms are at rest. A band edge's shift is positive upward in energy. The edges' wave vectors are the ground state's, and a real or warm crystal may order its valleys otherwise. Excitons, spin–orbit coupling and the phonons' anharmonicity are left out.", "The thermal expansion is by the quasi-harmonic approximation to first order, in the learned potential PET-OMAD, on a structure that the potential relaxed and DFT didn't. Its strains are put on the cell that is given, and DFT gives their effect on the gap.", "Such potentials' expansions are typically 10 to 20% off measurement, and sometimes far more, and they often err on which axis expands more.", "The phonons were calculated in one supercell, of 56 atoms and with one wave vector for its electrons, and interpolated to a mesh of 12×12×12, with a correction for longer polar waves.", "The real gap of some compounds of Ag widens with warming. If this is such a crystal, even the slope's sign may be wrong. After our tests, and with our DFT code, this method gave PbTe +0.03 meV/K in all and −0.08 at a fixed lattice, against a measured +0.3 to +0.5 (quoted in arXiv:1809.02643).", "Fröhlich's binding, αħω, is what the field of the polar phonons alone would give a carrier at its band edge, and is only for comparison. Its mass is the square of the mean of √m over directions and over the edge's bands, a polar phonon's energy from the edge.", "A band edge's k is in the reciprocal vectors of the cell that is given.", "The gap at 300 K is the ground state's gap plus the shift, so it has that gap's error."], "values": {"slope_at_300_K_meV_per_K": -0.22, "zero_point_shift_meV": -53, "shift_at_300_K_meV": -92, "change_from_0_to_300_K_meV": -39, "band_gap_at_300_K_in_r²SCAN_eV": 0.88, "by_vibrations_at_a_fixed_lattice": {"slope_at_300_K_meV_per_K": -0.26, "zero_point_shift_meV": -62, "shift_at_300_K_meV": -108}, "by_thermal_expansion": {"slope_at_300_K_meV_per_K": 0.04, "zero_point_shift_meV": 9, "shift_at_300_K_meV": 16}, "valence_edge_at_a_fixed_lattice": {"at": "Γ", "slope_at_300_K_meV_per_K": 0.01, "zero_point_shift_meV": 4, "shift_at_300_K_meV": 7}, "conduction_edge_at_a_fixed_lattice": {"at": "a point near k = (0.36, 0.32, −0.36)", "slope_at_300_K_meV_per_K": -0.24, "zero_point_shift_meV": -58, "shift_at_300_K_meV": -102}, "frohlich_coupling": {"hole": 0.067, "electron": 0.08}, "frohlich_binding_meV": {"hole": 1, "electron": 2}, "frohlich_mass_m_e": {"hole": 0.39, "electron": 0.56}, "mean_electronic_permittivity": 10.5, "mean_static_permittivity": 11.0, "mean_polar_phonon_meV": 20, "mean_phonon_meV": 32, "rms_displacement_along_one_axis_pm": {"P": {"0 K": 4.9, "300 K": 9.0}, "Ag": {"0 K": 4.8, "300 K": 12.7}}, "volume_change_in_a_learned_potential_percent": {"0 K": 0.53, "300 K": 0.86}, "axes_change_at_300_K_in_a_learned_potential_percent": {"a": 0.52, "b": -0.05, "c": 0.26}}, "structure": {"cell": {"a": 13.049, "b": 7.587, "c": 6.637, "beta": 118.92}, "sites": [["Ag", "2a", 0, 0, 0], ["Ag", "2a", 0.2921, 0, 0.0269], ["Ag", "2a", 0.589, 0, 0.7982], ["P", "2a", 0.0832, 0, 0.7245], ["P", "2a", 0.4917, 0, 0.0485], ["P", "2a", 0.8104, 0, 0.0399], ["P", "4b", 0.0209, 0.2443, 0.5272], ["P", "4b", 0.0802, 0.2713, 0.2622], ["P", "4b", 0.2627, 0.3507, 0.498], ["P", "4b", 0.3333, 0.2775, 0.2676]], "relaxed_in": "r²SCAN", "starting_structure": "a measured one from the Crystallography Open Database"}, "ground_state": {"method": "r²SCAN", "program": "our DFT code", "energy_above_hull_meV_per_atom": 0, "band_gap_eV": 0.97, "magnetic_order": "none"}, "notes_on_the_results": {"notes": ["A second learned potential, PET-MAD, gives its own expansion, likewise of a structure that it relaxed, which moves the gap by +11 meV at 0 K and +29 meV at 300 K, with a slope of +0.080 meV/K.", "Halving that mesh moves the shifts at 0 and 300 K by 2 and 0 meV, and the slope by 0.01 meV/K.", "In VASP's runs for the vibrations, the gap between the wave vectors of the ground state's edges is 0.99 eV before any shift.", "The remaining notes are on the crystal's structure and ground state.", "At its size, the gap in r²SCAN is typically 20 to 40% too narrow, by our tests, and can be under half the real one."]}, "run_times": {"this_property": ["Our DFT code, r²SCAN single point (14 atoms, 75 k-points): 13 s on 4 vCPUs (AMD EPYC).", "Our DFT code, r²SCAN single point, 7 runs (14 atoms, 144 k-points): 5 to 15 s each on 16 vCPUs, summing to 60 s.", "Our DFT code, r²SCAN DFPT permittivity and Born charges with their ground state (14 atoms, 75 k-points, further k-points of its own for the field's response): 61 s on 16 vCPUs (AMD EPYC).", "The learned potential PET-OMAD, relaxation, and quasi-harmonic phonons in supercells (14-atom unit cell): 2.5 min on 4 vCPUs (Intel Xeon).", "Our DFT code, r²SCAN single point with band energies, 7 runs (14 atoms, bands at 52 k-points): from 5 s to 15 s (both of those: 30 k-points) on 16 vCPUs, summing to 53 s.", "The learned potential PET-MAD, relaxation, and quasi-harmonic phonons in supercells (14-atom unit cell): 3.9 min on 4 vCPUs (Intel Xeon).", "Our DFT code, r²SCAN single point with band energies, 4 runs (14 atoms, 75 k-points): from 14 s (bands at 1 k-point) to 18 s (bands at 17 k-points) on 4 vCPUs (AMD EPYC), summing to 65 s."]}}